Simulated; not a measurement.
{"material": "amorphous Si₀.₆Zr₀.₄O₁.₄₅N₀.₃₆ on GaN", "family": "amorphous insulators on GaN and silicon carbide", "design": {"channel": "GaN", "host": "Si", "guest": "Zr", "share": 0.4, "nitrogen": 0.2}, "what": "one cell of amorphous Si₀.₆Zr₀.₄O₁.₄₅N₀.₃₆", "formula": "Zr16N14O59Si24", "method": "Quenched from the melt with the learned potential PET-MAD, which also gave the vibrations, and relaxed with its cell in r²SCAN (our DFT code). The gap with vibrations is from one snapshot, so its difference from the gap at rest is noisy. A gap is at Γ. It passes over one filled level for every 20 anions, and up to as many empty ones that are spread over fewer than ten atoms. The optical permittivity is from r²SCAN in VASP.", "check_against_measurements": {"summary": "Barriers for holes were compared with 18 photoemission values from three groups, mostly of simple oxides on GaN. A change of insulator within one group's values was 0.63 eV off, against 1.03 eV for predicting no change, but among the metal oxides alone it was hardly better than predicting no change. Barriers for electrons failed the same check (1.6 eV off, no better than no change), and oxynitrides, the interface's own dipole and the other properties are unchecked.", "properties": {"barrier for holes": {"bar": "missed, with an error in a change of 0.63 eV, where 0.5 was allowed and predicting no change gives 1.03", "least_change_taken_as_resolved": "0.65 eV"}}, "failed": {"barrier for electrons": "an error in a change of 1.63 eV, against a bar of 0.50 and 1.60 for predicting no change"}}, "known_limit": "Against 12 measured cases on GaN and SiC, ten of this method's conduction edges were within about 0.8 eV, as often high as low. MgO's was about 3 eV too low, and that of an oxide of Al and Ti 1.5 eV too high. So a change in the barrier for electrons between insulators was no better than predicting none.", "caveats": ["By our own rule, a cell is partly crystallised if its cations' strongest Bragg peak is over half a perfect crystal's. Glassy ones have 0.15 to 0.4 of it, and some lie between.", "The hybrid's gaps of these glasses can miss those of real films by about 2 eV either way. Silica's is 9.9 eV against a measured 8.9 (Afanas'ev and Stesmans, 2000), and MgO's barriers on GaN are 2.3 eV for holes and 0.1 for electrons, against a measured 1.2 and 2.8 (Supardan and colleagues, 2019)."], "quench_ps": 14.1, "partly_crystallised": false, "density_g_cm3": 3.592, "optical_permittivity_zz": 3.492, "gap_ev": {"r2scan": 3.523, "hse06": 4.438, "dielectric_dependent_pbe0": 5.504, "dielectric_dependent_pbe0_with_vibrations": 5.448}, "cations": {"Si": {"anions_around": 4.0, "median_bond_angstrom": 1.64}, "Zr": {"anions_around": 5.938, "median_bond_angstrom": 2.148}}, "largest_force_left_ev_angstrom": 0.034, "structure_from_learned_potential": {"lattice_angstrom": [[11.497, 0.0, 0.0], [0.0, 11.497, 0.0], [0.0, 0.0, 11.497]], "sites_fractional": [["O", 0.092, 0.1702, 0.1827], ["O", 0.024, 0.7413, 0.6919], ["O", 0.6458, 0.927, 0.2193], ["Si", 0.8578, 0.2067, 0.585], ["O", 0.9972, 0.4278, 0.1708], ["Zr", 0.3888, 0.4256, 0.1818], ["Si", 0.5794, 0.4832, 0.9583], ["O", 0.715, 0.7705, 0.6359], ["Zr", 0.1514, 0.5037, 0.6796], ["O", 0.0538, 0.6099, 0.5008], ["O", 0.5376, 0.5273, 0.8298], ["O", 0.4235, 0.7154, 0.7477], ["N", 0.6544, 0.6903, 0.2765], ["N", 0.6743, 0.575, 0.0329], ["O", 0.9868, 0.2427, 0.5699], ["Zr", 0.4016, 0.7295, 0.5822], ["Si", 0.4876, 0.2482, 0.6398], ["Zr", 0.7143, 0.0497, 0.1238], ["O", 0.4098, 0.6963, 0.395], ["Zr", 0.9524, 0.2505, 0.1317], ["O", 0.2188, 0.7871, 0.8179], ["Si", 0.7454, 0.0465, 0.7366], ["Si", 0.1403, 0.8192, 0.7035], ["Si", 0.2049, 0.881, 0.1493], ["O", 0.2368, 0.2172, 0.3546], ["N", 0.2734, 0.8591, 0.2798], ["O", 0.6467, 0.0409, 0.8402], ["O", 0.1748, 0.1828, 0.6903], ["Si", 0.3317, 0.0741, 0.0195], ["O", 0.6918, 0.9961, 0.6171], ["N", 0.7373, 0.5353, 0.7062], ["O", 0.9667, 0.4805, 0.6441], ["Si", 0.9152, 0.4848, 0.274], ["O", 0.3109, 0.1348, 0.1445], ["N", 0.7954, 0.1889, 0.7138], ["O", 0.1742, 0.7545, 0.0893], ["Zr", 0.9079, 0.6248, 0.7599], ["O", 0.7937, 0.179, 0.4651], ["Si", 0.8085, 0.6063, 0.9759], ["N", 0.4091, 0.9343, 0.8206], ["O", 0.1959, 0.3931, 0.79], ["Si", 0.069, 0.6754, 0.3757], ["N", 0.2565, 0.1251, 0.904], ["O", 0.517, 0.8578, 0.551], ["O", 0.9739, 0.6166, 0.2923], ["Zr", 0.5444, 0.5605, 0.3872], ["Si", 0.2226, 0.2191, 0.2151], ["Si", 0.7928, 0.1919, 0.3221], ["Si", 0.9355, 0.5317, 0.5154], ["N", 0.0717, 0.0452, 0.4288], ["O", 0.7885, 0.5073, 0.2211], ["O", 0.5599, 0.5011, 0.2177], ["Zr", 0.2956, 0.0529, 0.7225], ["O", 0.8095, 0.7086, 0.8771], ["Si", 0.3221, 0.4286, 0.5144], ["Zr", 0.0426, 0.5064, 0.0014], ["O", 0.8586, 0.3052, 0.2728], ["N", 0.8568, 0.0876, 0.2371], ["O", 0.5733, 0.6215, 0.5524], ["O", 0.8519, 0.8344, 0.2457], ["O", 0.2822, 0.9435, 0.0513], ["O", 0.4692, 0.436, 0.0249], ["O", 0.5276, 0.1919, 0.5173], ["O", 0.1983, 0.6415, 0.3351], ["Si", 0.5027, 0.0483, 0.8453], ["Si", 0.705, 0.6325, 0.6033], ["O", 0.4568, 0.2819, 0.2243], ["O", 0.0662, 0.9232, 0.1661], ["O", 0.8011, 0.9363, 0.0377], ["O", 0.6387, 0.4189, 0.4237], ["O", 0.9246, 0.4413, 0.4112], ["Zr", 0.9335, 0.8258, 0.0632], ["O", 0.3093, 0.5535, 0.5911], ["Si", 0.656, 0.8743, 0.5556], ["O", 0.3529, 0.6439, 0.1765], ["Zr", 0.1378, 0.2373, 0.8534], ["O", 0.6591, 0.185, 0.2794], ["O", 0.008, 0.8972, 0.926], ["Zr", 0.5405, 0.2882, 0.375], ["O", 0.8582, 0.967, 0.7676], ["O", 0.4753, 0.0783, 0.9864], ["O", 0.8023, 0.2064, 0.0242], ["O", 0.8632, 0.4905, 0.9052], ["Zr", 0.1541, 0.1945, 0.509], ["O", 0.2337, 0.3491, 0.1626], ["N", 0.9273, 0.6448, 0.0556], ["Si", 0.3121, 0.7159, 0.296], ["N", 0.2372, 0.8207, 0.589], ["Zr", 0.8442, 0.2919, 0.8838], ["O", 0.3719, 0.7261, 0.9671], ["O", 0.1826, 0.3888, 0.5278], ["O", 0.0552, 0.8147, 0.3914], ["O", 0.718, 0.8693, 0.4274], ["O", 0.0953, 0.9564, 0.7281], ["Si", 0.7133, 0.823, 0.2909], ["Si", 0.6736, 0.5787, 0.1836], ["Zr", 0.9707, 0.9648, 0.3107], ["Si", 0.9873, 0.9884, 0.8222], ["O", 0.2795, 0.0619, 0.5399], ["Si", 0.6325, 0.449, 0.7583], ["O", 0.8234, 0.6184, 0.5199], ["N", 0.0037, 0.325, 0.9633], ["O", 0.2151, 0.5463, 0.0209], ["O", 0.5843, 0.346, 0.6788], ["O", 0.3758, 0.3285, 0.6022], ["O", 0.9903, 0.1266, 0.853], ["Zr", 0.2071, 0.9288, 0.4451], ["Si", 0.3607, 0.7965, 0.8434], ["O", 0.6706, 0.3807, 0.8873], ["N", 0.4003, 0.4419, 0.3898], ["Si", 0.2791, 0.6653, 0.0524], ["N", 0.4538, 0.1448, 0.7405], ["O", 0.0598, 0.5696, 0.8299]]}, "structure_after_r2scan": {"lattice_angstrom": [[11.345, -0.129, 0.138], [-0.129, 11.384, 0.006], [0.138, 0.006, 11.721]], "sites_fractional": [["O", 0.0838, 0.1601, 0.2121], ["O", 0.0184, 0.7394, 0.6923], ["O", 0.6438, 0.9309, 0.2338], ["Si", 0.8605, 0.2128, 0.5864], ["O", 0.9975, 0.4319, 0.1675], ["Zr", 0.3875, 0.4205, 0.184], ["Si", 0.5781, 0.4793, 0.9603], ["O", 0.7141, 0.7689, 0.6371], ["Zr", 0.1531, 0.5038, 0.6771], ["O", 0.0538, 0.6161, 0.4945], ["O", 0.5368, 0.5271, 0.8365], ["O", 0.4123, 0.7093, 0.7438], ["N", 0.6587, 0.6925, 0.2743], ["N", 0.6725, 0.5732, 0.0335], ["O", 0.9948, 0.2382, 0.5722], ["Zr", 0.4028, 0.7282, 0.5813], ["Si", 0.4915, 0.24, 0.6339], ["Zr", 0.7099, 0.0563, 0.1386], ["O", 0.4094, 0.7002, 0.3939], ["Zr", 0.9592, 0.2541, 0.1351], ["O", 0.2126, 0.7898, 0.8186], ["Si", 0.746, 0.0504, 0.734], ["Si", 0.1367, 0.8182, 0.7052], ["Si", 0.2113, 0.8786, 0.1487], ["O", 0.2548, 0.2057, 0.3587], ["N", 0.2793, 0.8613, 0.2762], ["O", 0.6433, 0.0441, 0.8339], ["O", 0.1804, 0.1805, 0.6915], ["Si", 0.3281, 0.0728, 0.0165], ["O", 0.7017, 0.9974, 0.6145], ["N", 0.7348, 0.5322, 0.7037], ["O", 0.968, 0.4805, 0.6385], ["Si", 0.9093, 0.4774, 0.2752], ["O", 0.3006, 0.1288, 0.1411], ["N", 0.7957, 0.1952, 0.7141], ["O", 0.1766, 0.7497, 0.0929], ["Zr", 0.9053, 0.6175, 0.7601], ["O", 0.7986, 0.1963, 0.4668], ["Si", 0.8069, 0.6086, 0.9739], ["N", 0.4086, 0.9322, 0.8181], ["O", 0.2074, 0.3927, 0.778], ["Si", 0.0667, 0.6778, 0.3682], ["N", 0.2491, 0.1202, 0.9061], ["O", 0.5194, 0.8596, 0.5556], ["O", 0.9699, 0.6143, 0.2909], ["Zr", 0.5453, 0.5624, 0.3832], ["Si", 0.2225, 0.2105, 0.2252], ["Si", 0.7871, 0.2044, 0.3281], ["Si", 0.9359, 0.5334, 0.513], ["N", 0.0783, 0.0426, 0.4351], ["O", 0.7861, 0.5077, 0.2184], ["O", 0.5557, 0.5046, 0.2171], ["Zr", 0.2915, 0.0438, 0.7211], ["O", 0.8055, 0.7047, 0.8716], ["Si", 0.3207, 0.4281, 0.5045], ["Zr", 0.0418, 0.5125, 0.0017], ["O", 0.8575, 0.3168, 0.2701], ["N", 0.8534, 0.0989, 0.2454], ["O", 0.5726, 0.6192, 0.5482], ["O", 0.858, 0.8464, 0.248], ["O", 0.2913, 0.9366, 0.0478], ["O", 0.467, 0.4272, 0.0274], ["O", 0.5496, 0.1798, 0.5228], ["O", 0.198, 0.6418, 0.3281], ["Si", 0.4989, 0.0508, 0.8418], ["Si", 0.7034, 0.6301, 0.6028], ["O", 0.4552, 0.277, 0.225], ["O", 0.0744, 0.9267, 0.1614], ["O", 0.7988, 0.9452, 0.0492], ["O", 0.6252, 0.4129, 0.42], ["O", 0.9232, 0.4402, 0.4125], ["Zr", 0.9325, 0.8342, 0.0693], ["O", 0.3159, 0.5479, 0.5861], ["Si", 0.6613, 0.874, 0.5575], ["O", 0.3588, 0.6463, 0.1736], ["Zr", 0.1432, 0.2394, 0.8514], ["O", 0.6528, 0.1918, 0.2895], ["O", 0.0043, 0.9069, 0.9296], ["Zr", 0.5158, 0.2834, 0.386], ["O", 0.8551, 0.9693, 0.77], ["O", 0.4711, 0.0855, 0.9789], ["O", 0.8055, 0.2116, 0.0333], ["O", 0.8633, 0.4892, 0.9071], ["Zr", 0.1632, 0.1911, 0.5142], ["O", 0.2256, 0.3422, 0.1747], ["N", 0.9247, 0.6525, 0.0507], ["Si", 0.3164, 0.7172, 0.2926], ["N", 0.2356, 0.8193, 0.5919], ["Zr", 0.8478, 0.2879, 0.8896], ["O", 0.3713, 0.723, 0.9615], ["O", 0.1821, 0.3859, 0.5253], ["O", 0.0573, 0.819, 0.3821], ["O", 0.7225, 0.8648, 0.4312], ["O", 0.0921, 0.9566, 0.7299], ["Si", 0.7183, 0.827, 0.2958], ["Si", 0.6739, 0.5806, 0.1811], ["Zr", 0.983, 0.9848, 0.3035], ["Si", 0.9836, 0.9922, 0.8236], ["O", 0.2842, 0.0561, 0.5427], ["Si", 0.6284, 0.4467, 0.762], ["O", 0.8207, 0.6159, 0.5175], ["N", 0.0106, 0.3268, 0.9662], ["O", 0.2176, 0.5411, 0.0233], ["O", 0.5702, 0.35, 0.6818], ["O", 0.3855, 0.3127, 0.5636], ["O", 0.9872, 0.1333, 0.8503], ["Zr", 0.2099, 0.924, 0.4447], ["Si", 0.3569, 0.7937, 0.8411], ["O", 0.6682, 0.3769, 0.8863], ["N", 0.3934, 0.4466, 0.3788], ["Si", 0.2831, 0.6624, 0.0542], ["N", 0.448, 0.1437, 0.7373], ["O", 0.0627, 0.5646, 0.8263]]}, "run_times": ["r²SCAN and HSE06 on the channel's crystal in our DFT code (4 atoms): 11 s on 16 vCPUs (Intel Xeon).", "melt, quench and vibrations of the glass with PET-MAD, 6 runs (113 atoms): 2,945 to 4,755 s each on 4 vCPUs (AMD EPYC).", "r²SCAN relaxation of the glass in our DFT code, 6 runs (113 atoms): 124 to 334 s each on 16 vCPUs (AMD EPYC, Intel Xeon).", "levels of the glass in our DFT code, once with HSE06 and twice with dielectric-dependent PBE0, 6 runs (113 atoms): 223 to 421 s each on 16 vCPUs (AMD EPYC, Intel Xeon).", "melt and quench of the insulator on the channel with PET-MAD, 10 runs (289 atoms): 1,328 to 1,519 s each on 16 vCPUs (AMD EPYC).", "r²SCAN relaxation of the stack in our DFT code, 10 runs (379 atoms): 303 to 977 s each on 16 vCPUs (AMD EPYC, Intel Xeon)."]}